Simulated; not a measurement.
{"formula": "YWN3", "space_group": "P2_1/m", "property": "self-trapping of a carrier as a small polaron", "of": {"carrier": "electron"}, "method": {"name": "r²SCAN supercell at one k-point, searched from several distortions in PBEsol, with the carrier's self-interaction avoided by taking its energy from an orbital of the distorted, neutral cell and its forces from a run with a twentieth of it", "program": "VASP 6.6.1, with our DFT code for the permittivities", "known_error": "In 34 cases in oxides and halides, of which only three were free holes, it agreed with measurement on whether a carrier traps itself."}, "notes": ["A starting distortion around a single atom was calculated for W and Y, and for no other element.", "Only a few of the crystal's bonds and sites were distorted, so a trap elsewhere isn't ruled out.", "The values leave out spin–orbit coupling.", "The remaining notes are on the crystal's structure and ground state.", "The gap in r²SCAN is typically 20 to 30% too narrow, by our tests."], "caution": "The crystal's structure or ground state is in some doubt; see the notes after the results.", "structure": {"cell": {"a": 5.714, "b": 3.633, "c": 7.924, "beta": 108.28}, "sites": [["Y", "2e", 0.2015, 0.25, 0.3998], ["W", "2e", 0.3847, 0.25, 0.8197], ["N", "2e", 0.0728, 0.25, 0.6539], ["N", "2e", 0.5612, 0.25, 0.6637], ["N", "2e", 0.6324, 0.25, 0.0904]], "relaxed_in": "r²SCAN", "starting_structure": "a calculated one from the Materials Project"}, "values": {"trapping_energy_eV": 0.0}, "ground_state": {"method": "r²SCAN", "program": "our DFT code", "energy_above_hull_meV_per_atom": 36, "magnetic_order": "none"}, "notes_on_the_results": {"notes": ["The supercell has 80 atoms, and its images lie 10.9 Å apart. In that cell, at one mean-value k-point, away from Γ, VASP relaxed three starting distortions with PBEsol, in which none bound the electron, and then the likeliest of them with r²SCAN. In r²SCAN, at that k-point, the undistorted cell's lowest empty orbital is 79% on W, 13% on Y and 8% on N, counting only what lies within spheres about the atoms, which would miss much of it if it is s-like.", "No self-trapped electron was found. From the likeliest starting structure it spread too far to count as localised in both functionals, even when the forces that it exerts on the atoms were artificially increased. So the trapping energy is given as 0. A large polaron, wider than the cell, isn't ruled out.", "The remaining notes are on the crystal's structure and ground state.", "The crystal lies 36 meV per atom above another structure of this formula, one from our own calculations in space group Pnma."]}, "run_times": {"this_property": ["Our DFT code, r²SCAN single point (10 atoms, 60 k-points): 7 s on 4 vCPUs (AMD EPYC).", "Our DFT code, r²SCAN DFPT Γ-point phonons, permittivity and Born charges with their ground state (10 atoms, 96 k-points, further k-points of its own for the field's response): 36 s on 16 vCPUs (AMD EPYC).", "pydefect, finite-size charge corrections, 2 runs: 3 to 6 s each on 4 vCPUs (Intel Xeon)."]}}